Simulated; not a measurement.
{"formula": "AuRhSe4", "space_group": "P2/m", "property": "band gap", "method": {"name": "HSE06, without phonons or spin–orbit coupling, but for the values that name the coupling", "program": "dft", "known_error": "In our tests on 13 compounds of Ru, Rh or Os without moments, to which it gave under 2.3 eV, HSE06's gap was always wider than the measured one, by 0.35 eV on average."}, "notes": ["HSE06's band edges were sought on its k-mesh, at points where the ground state's bands lie at or near their edges, and where its own levels pointed to a narrower gap. So a place that symmetry doesn't fix is usually taken from those bands, and is only rough.", "The change that spin–orbit coupling makes to the gap is from HSE06 made self-consistent with it.", "Coordinates of k are in the reciprocal axes of the conventional cell."], "caution": "The crystal's structure or ground state is in some doubt; see the notes after the results.", "values": {"band_gap_eV": 0.39, "gap_type": "indirect", "valence_top_at": "zone-boundary point k = (0.5, 0, −0.5)", "conduction_bottom_at": "near k = (0.26, 0.27, −0.35)", "least_direct_gap_eV": 1.23, "least_direct_gap_at": "near k = (0.5, 0.07, −0.49)", "band_gap_with_spin_orbit_eV": 0.39, "least_direct_gap_with_spin_orbit_eV": 1.22}, "structure": {"cell": {"a": 4.911, "b": 3.721, "c": 7.247, "beta": 91.55}, "sites": [["Au", "1a", 0, 0, 0], ["Rh", "1f", 0, 0.5, 0.5], ["Se", "2m", 0.301, 0, 0.3974], ["Se", "2n", 0.2069, 0.5, 0.8181]], "relaxed_in": "r²SCAN", "starting_structure": "a guess, made by putting other elements into another crystal's structure, and relaxing or resizing it with learned potentials"}, "ground_state": {"method": "r²SCAN", "program": "dft", "energy_above_hull_meV_per_atom": 0, "band_gap_eV": 0.0, "band_gap_with_spin_orbit_eV": 0.0, "magnetic_order": "none"}, "notes_on_the_results": {"notes": ["The remaining notes are on the crystal's structure and ground state.", "The ground state's bands, in r²SCAN, touch or overlap only slightly, and that functional can close a real gap."]}, "run_times": {"this_property": ["HSE06 single point with band energies (6 atoms, 120 k-points, bands at 9 k-points): 24 s on 16 vCPUs (AMD EPYC).", "HSE06 single point (6 atoms, 120 k-points): 18 s on 16 vCPUs (AMD EPYC).", "HSE06+SOC single point with band energies (6 atoms, 120 k-points, bands at 3 k-points): 3.3 min on 16 vCPUs (AMD EPYC).", "Together these used 64 vCPU-minutes."]}}